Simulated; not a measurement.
{"formula": "AlSb", "space_group": "F-43m", "property": "self-trapping of a carrier as a small polaron", "of": {"carrier": "electron"}, "method": {"name": "r²SCAN+rVV10 supercell at one k-point, searched from several distortions in PBEsol, with the carrier's self-interaction avoided by taking its energy from an orbital of the distorted, neutral cell and its forces from a run with a twentieth of it", "program": "VASP 6.6.1, with our DFT code for the permittivities", "known_error": "In 34 cases in oxides and halides, of which only three were free holes, it agreed with measurement on whether a carrier traps itself."}, "notes": ["A starting distortion around a single atom was calculated for Al, and for no other element.", "The values leave out spin–orbit coupling.", "The remaining notes are on the crystal's structure and ground state.", "The gap in r²SCAN+rVV10 is typically 20 to 30% too narrow, by our tests.", "With spin–orbit coupling a gap in r²SCAN+rVV10 is usually too narrow, so it needn't be nearer the real one than the gap without."], "values": {"trapping_energy_eV": 0.0}, "structure": {"cell": {"a": 6.158}, "sites": [["Al", "4a", 0, 0, 0], ["Sb", "4c", 0.25, 0.25, 0.25]], "relaxed_in": "r²SCAN+rVV10", "starting_structure": "a measured one from the Crystallography Open Database"}, "ground_state": {"method": "r²SCAN+rVV10", "program": "our DFT code", "energy_above_hull_meV_per_atom": 0, "magnetic_order": "none"}, "notes_on_the_results": {"notes": ["The supercell has 54 atoms, and its images lie 13.1 Å apart. In that cell, at one mean-value k-point, away from Γ, VASP relaxed one starting distortion with PBEsol, in which it never bound the electron, and then that one with r²SCAN+rVV10. In r²SCAN+rVV10, at that k-point, the undistorted cell's lowest empty orbital is 57% on Sb and 43% on Al, counting only what lies within spheres about the atoms, which would miss much of it if it is s-like.", "No self-trapped electron was found. From the likeliest starting structure it spread too far to count as localised in both functionals, even when the forces that it exerts on the atoms were artificially increased. So the trapping energy is given as 0. A large polaron, wider than the cell, isn't ruled out."]}, "run_times": {"this_property": ["Our DFT code, r²SCAN single point, 2 runs (2 atoms): 2 s (6×6×6 k-mesh) and 2 s (9×9×9 k-mesh) on 4 vCPUs (AMD EPYC).", "Our DFT code, r²SCAN single point with band energies, 2 runs (2 atoms, 6×6×6 k-mesh): 2 s (bands at 46 k-points) and 3 s (bands at 19 k-points) on 4 vCPUs (AMD EPYC).", "Our DFT code, r²SCAN DFPT Γ-point phonons, permittivity and Born charges with their ground state (2 atoms, 6×6×6 k-mesh, 11×11×11 k-mesh for the density and further k-points of its own for the field's response): 11 s on 4 vCPUs (AMD EPYC)."]}}